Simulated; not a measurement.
{"formula": "Co4NiRhIr2", "space_group": "P4/mmm", "property": "optical response and colour of a metal", "method": {"name": "r²SCAN", "program": "dft", "known_error": "In our tests on 21 metals, its reflectance near 633 nm missed the measured one by 4 percentage points in the median, but by 19 to 28 in copper, TiN and AuAl₂, and in an earlier test by 38 in VN."}, "notes": ["The spectrum is that of independent particles, without local fields or spin–orbit coupling. The free electrons' damping isn't calculated, but taken as 0.1 eV. The transitions between bands are smeared by 0.1 eV, and their lifetimes, which would smooth peaks and dips, are left out.", "A reflectance is a flat surface's at normal incidence, and the colour is that of its mirror reflection in daylight. They and ε are means over polarisations. The film is free-standing and has that mean ε, and the sunlight is AM1.5G. The sphere is far smaller than the wavelength, and a value for a range is a mean over photon energy.", "These are the figures of the magnetic order that is given, and can change much with that order. The plasma energy and colour can be far off if the moments are false.", "The lowest plasmon is taken as the first energy at which ε₁ rises through zero with an ε₂ under 2, or under 5 if that zero is sharp. The strongest peak of energy loss can lie far higher. Over 8 eV ε₁ often grazes zero, so the plasmon can be many eV wide, and another zero could have counted. Its energy hasn't been tested against measurement.", "The remaining notes are on the crystal's structure and ground state.", "r²SCAN puts the magnetic metals Cr, Fe and Co too low in energy beside many of their compounds, so one that has been made can seem unstable, most of all where that element is among its competing phases.", "The magnetic orders were compared without spin–orbit coupling, which is strong on Rh and Ir, and can change which is lowest.", "r²SCAN can give a metal moments that are too large, or that the real one lacks, and can choose the wrong order."], "values": {"unscreened_plasma_energy_of_free_electrons_eV": 5.88, "least_unscreened_plasma_energy_over_polarisations_eV": 5.35, "polarisation_of_plasmon_and_onset": "across c", "lowest_plasmon_eV": 21.82, "interband_onset_eV": null, "reflectance_percent": {"450 nm": 62, "550 nm": 64, "633 nm": 67, "650 nm": 68}, "permittivity_at_633_nm": {"ε1": -12, "ε2": 27}, "interband_ε2": {"0.5 eV": 119, "0.75 eV": 67, "1 eV": 46, "1.25 eV": 40, "1.5 eV": 34, "2 eV": 26, "3 eV": 19, "5 eV": 6.2}, "plasmonic_quality_−ε1/ε2_at_633_nm": 0.44, "colour_CIELAB": {"L*": 84, "a*": 2, "b*": 2, "C*": 2}, "sunlight_absorbed_by_an_opaque_piece_percent": 29, "daylight_through_a_10_nm_film_percent": 16, "width_of_hyperbolic_range_eV": 0.0, "absorption_of_a_small_sphere_in_water_um2_per_um3": {"400 to 700 nm": 11, "700 to 1350 nm": 3.3}, "mean_interband_ε2_from_800_to_2500_nm": 56}, "structure": {"cell": {"a": 3.727, "c": 7.146}, "sites": [["Co", "4i", 0, 0.5, 0.2447], ["Ni", "1a", 0, 0, 0], ["Rh", "1d", 0.5, 0.5, 0.5], ["Ir", "1b", 0, 0, 0.5], ["Ir", "1c", 0.5, 0.5, 0]], "relaxed_in": "r²SCAN", "starting_structure": "a calculated one from the Alexandria database"}, "ground_state": {"method": "r²SCAN", "program": "dft", "energy_above_hull_meV_per_atom": 59, "magnetic_order": "ferromagnetic"}, "notes_on_the_results": {"notes": ["The free electrons' plasma energy is 5.88 eV (6.1 across c and 5.3 along c). The plasmon is given for light polarised across c, where the crystal conducts best. That polarisation's ε₁ first rises through zero at 9.06 eV, but with an ε₂ of 2.9 that is too damped to count as a plasmon. With such a loss a zero counts only if its width is under a fifth of its energy, and this one's width is more than that energy. The lowest zero that is sharp, or has little loss, is the plasmon at 21.82 eV.", "For light polarised across c, the ε₂ of the transitions between bands is already over 1 at 0.3 eV, the lowest energy that is looked at, so no onset is given. A clear window, in which it stays under 1 just above the plasmon, is looked for only where the plasmon lies under 5 eV.", "At 633 nm, depending on the polarisation, it reflects 69% across c and 64% along c, a contrast of 5 points.", "The absorption of a small sphere of it in water has no strong, clear peak between 0.5 and 5 eV, but rises to 81 μm² per μm³ by 5 eV. The sphere's plasmon needs ε₁ near −3.5 and a small ε₂."]}, "run_times": {"this_property": ["r²SCAN single point with independent-particle optics (8 atoms, 968 k-points, 484-point k-mesh for the optics, 149 bands, k·p interpolation between the k-points, spin-polarised): 6.2 min on 4 vCPUs (Intel Xeon)."]}}